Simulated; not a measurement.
{"formula": "Na3PtGa3O8", "space_group": "R-3m", "property": "Bader charges", "method": {"name": "r²SCAN, with Bader's analysis of the density", "program": "our DFT code", "known_error": "In our tests on over 100 crystals, our DFT code's and VASP's mean charges of an element differed by 0.01 e in the median, and by about 0.3 e at most, in perchlorates, where our DFT code's match a calculation with all the electrons."}, "notes": ["Sites are numbered by element in the order of the structure's list, and are given only where an element's atoms differ by 0.05 e or more.", "A Bader charge is not an oxidation state: in a salt it's usually smaller, and in an alloy it also counts how the atoms share the space.", "Our own script averages the atoms' charges, and gives any maximum of the density on a bond between two like atoms of a non-metal or metalloid to those atoms.", "The values leave out spin–orbit coupling.", "The remaining notes are on the crystal's structure and ground state.", "In our tests on compounds of Rh, Ir, Pd, Pt or Au with oxygen or a halogen, the gap in r²SCAN was typically 30 to 50% narrower than HSE06's, which may itself be too wide.", "With spin–orbit coupling a gap in r²SCAN is usually too narrow, so it needn't be nearer the real one than the gap without."], "structure": {"cell": {"a": 5.996, "c": 16.063}, "sites": [["Na", "9d", 0.5, 0, 0.5], ["Pt", "3a", 0, 0, 0], ["Ga", "9e", 0.5, 0, 0], ["O", "6c", 0, 0, 0.2672], ["O", "18h", 0.1657, 0.8343, 0.6029]], "relaxed_in": "r²SCAN", "starting_structure": "a calculated one from the Alexandria database"}, "values": {"mean_charges_e": {"Na": 0.87, "Pt": 1.49, "Ga": 1.95, "O": -1.25}, "charges_of_unlike_sites_e": {"O1": -1.4, "O2": -1.19}, "mean_basin_volumes_Å3": {"Na": 7.9, "Pt": 12.6, "Ga": 7.3, "O": 13.5}}, "ground_state": {"method": "r²SCAN", "program": "our DFT code", "energy_above_hull_meV_per_atom": 0, "magnetic_order": "none"}, "run_times": {"this_property": ["Our DFT code, r²SCAN single point with Bader charges (15 atoms, 245 k-points): 32 s on 4 vCPUs (Intel Xeon)."]}}